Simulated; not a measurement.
{"formula": "Y3CuGa3", "space_group": "C2/m", "property": "optical response and colour of a metal", "method": {"name": "r²SCAN", "program": "dft", "known_error": "In our tests on 21 metals, its reflectance near 633 nm missed the measured one by 4 percentage points in the median, but by 19 to 28 in copper, TiN and AuAl₂, and in an earlier test by 38 in VN."}, "notes": ["The spectrum is that of independent particles, without local fields or spin–orbit coupling. The free electrons' damping isn't calculated, but taken as 0.1 eV. The transitions between bands are smeared by 0.1 eV, and their lifetimes, which would smooth peaks and dips, are left out.", "A reflectance is a flat surface's at normal incidence, and the colour is that of its mirror reflection in daylight. They and ε are means over polarisations. The film is free-standing and has that mean ε, and the sunlight is AM1.5G. The sphere is far smaller than the wavelength, and a value for a range is a mean over photon energy.", "The lowest plasmon is taken as the first energy at which ε₁ rises through zero with an ε₂ under 2, or under 5 if that zero is sharp. The strongest peak of energy loss can lie far higher. Over 8 eV ε₁ often grazes zero, so the plasmon can be many eV wide, and another zero could have counted. Its energy hasn't been tested against measurement."], "values": {"unscreened_plasma_energy_of_free_electrons_eV": 2.35, "least_unscreened_plasma_energy_over_polarisations_eV": 1.8, "polarisation_of_plasmon_and_onset": "in the direction in which the crystal conducts best", "lowest_plasmon_eV": 13.59, "interband_onset_eV": null, "reflectance_percent": {"450 nm": 39, "550 nm": 46, "633 nm": 52, "650 nm": 52}, "permittivity_at_633_nm": {"ε1": -2.5, "ε2": 14}, "interband_ε2": {"0.5 eV": 48, "0.75 eV": 43, "1 eV": 38, "1.25 eV": 29, "1.5 eV": 21, "2 eV": 14, "3 eV": 8.9, "5 eV": 9.4}, "plasmonic_quality_−ε1/ε2_at_633_nm": 0.17, "colour_CIELAB": {"L*": 74, "a*": 2, "b*": 9, "C*": 9}, "sunlight_absorbed_by_an_opaque_piece_percent": 47, "daylight_through_a_10_nm_film_percent": 36, "width_of_hyperbolic_range_eV": 0.0, "absorption_of_a_small_sphere_in_water_um2_per_um3": {"400 to 700 nm": 21, "700 to 1350 nm": 6.3}, "mean_interband_ε2_from_800_to_2500_nm": 35}, "structure": {"cell": {"a": 10.571, "b": 4.327, "c": 14.209, "beta": 110.72}, "sites": [["Y", "4i", 0.0454, 0, 0.3858], ["Y", "4i", 0.1014, 0, 0.9223], ["Y", "4i", 0.2456, 0, 0.2289], ["Cu", "4i", 0.2488, 0, 0.6068], ["Ga", "4i", 0.3657, 0, 0.4557], ["Ga", "4i", 0.3888, 0, 0.924], ["Ga", "4i", 0.4619, 0, 0.7662]], "relaxed_in": "r²SCAN", "starting_structure": "a calculated one from the Alexandria database"}, "ground_state": {"method": "r²SCAN", "program": "dft", "energy_above_hull_meV_per_atom": 15, "magnetic_order": "none"}, "notes_on_the_results": {"notes": ["The free electrons' plasma energy is 2.35 eV (3.0 along b, 2.1 at 3° from a and 1.8 nearly perpendicular to the ab plane). The plasmon is given for light polarised in the direction in which the crystal conducts best. That polarisation's ε₁ first rises through zero at 1.75 eV, but with an ε₂ of 14 that is too damped to count as a plasmon. The lowest zero that is sharp, or has little loss, is the plasmon at 13.59 eV.", "For light polarised in the direction in which the crystal conducts best, the ε₂ of the transitions between bands is already over 1 at 0.3 eV, the lowest energy that is looked at, so no onset is given. A clear window, in which it stays under 1 just above the plasmon, is looked for only where the plasmon lies under 5 eV.", "At 633 nm, by axis, ε is −4.8 + 16i at 19° from a, −2.8 + 14i at 39° from c and 0.14 + 13i along b. Depending on the polarisation, the reflectance runs from 47 to 57%, a contrast of 10 points.", "The absorption of a small sphere of it in water has no strong, clear peak between 0.5 and 5 eV, but rises to 50 μm² per μm³ by 5 eV. The sphere's plasmon needs ε₁ near −3.5 and a small ε₂.", "From 1.75 eV to 3.00 eV, ε₁ is negative for one polarisation and positive for another, and that is the widest of several such stretches. But to count as hyperbolic it has to be larger in size than ε₂ in both, and no such range is 0.05 eV wide. Within that stretch it comes nearest at 2.54 eV, where ε is −2.2 + 9.9i nearly perpendicular to the bc plane and 2.0 + 9.6i along b."]}, "run_times": {"this_property": ["r²SCAN single point with independent-particle optics (14 atoms, 225 k-points, 208 bands, k·p interpolation between the k-points): 1.7 min on 16 vCPUs (AMD EPYC)."]}}